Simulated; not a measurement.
{"formula": "TlBiS2", "space_group": "R-3m", "property": "point defect", "of": {"defect": "Pb on Tl's site"}, "method": {"name": "HSE06 supercell at one k-point, with the atoms held where r²SCAN+rVV10 left them after a search in PBEsol, and corrected for its size", "program": "VASP 6.6.1, with our DFT code for the band gap and the permittivities, and pydefect 0.10.1 for the correction"}, "notes": ["Charges from +1 to −1 were calculated, in a supercell of 48 atoms whose images lie 11.3 Å apart. There, at one mean-value k-point, away from Γ, VASP relaxed ten defect structures with PBEsol, and then, with r²SCAN+rVV10, the best at each charge that the defect held. A relaxation stops, often at its first step in the second functional, once it is predicted to gain under 4 meV more in the first or 8 meV in the second, and that gain is counted. One that runs out of steps may have up to 50 meV left. The size correction (after Kumagai and Oba) uses a static permittivity of 63 to 101 by axis.", "Only the nearest neighbours are listed, so longer bonds may be left out.", "A shallow level's depth isn't the hybrid's own, since the model takes its mass and permittivity from the study in r²SCAN.", "The remaining notes are on the crystal's structure and ground state.", "The ground state's two gaps alone don't show whether spin–orbit coupling has inverted the bands.", "Without spin–orbit coupling, the gap in r²SCAN+rVV10 of a compound of Pb, Bi or Po can be far wider than the real one, as it is in PbTe and Bi₂Te₃.", "With spin–orbit coupling a gap in r²SCAN+rVV10 is usually too narrow, unless the bands are inverted, so it needn't be nearer the real one than the gap without."], "caution": "Some of these results are doubtful; see the notes after them.", "values": {"host_band_gap_eV": 0.83, "stable_charges": [1, 0], "transition_levels": [{"charges": "+1/0", "above_valence_band_eV": 0.83, "below_conduction_band_eV": 0.0, "kind": "shallow donor"}]}, "structure": {"cell": {"a": 4.095, "c": 22.098}, "sites": [["Tl", "3a", 0, 0, 0], ["Bi", "3b", 0, 0, 0.5], ["S", "6c", 0, 0, 0.2376]], "relaxed_in": "r²SCAN+rVV10", "starting_structure": "a measured one from the Crystallography Open Database"}, "ground_state": {"method": "r²SCAN+rVV10", "program": "our DFT code", "energy_above_hull_meV_per_atom": 0, "magnetic_order": "none"}, "notes_on_the_results": {"notes": ["VASP then ran HSE06 on two of the defect's structures and on the perfect cell, with the atoms held. Those are the states that were stable in r²SCAN or might become so, and the hybrid hasn't tested any other charge. The valence-band top is the perfect cell's highest level, moved by r²SCAN's step from its k-point to the true top, and the gap of 0.8 eV is HSE06's by our DFT code. These values leave out spin–orbit coupling, which narrows the ground state's gap by 0.52 eV.", "As the Fermi level rises through the gap, the defect's charge goes from +1 to 0. (+1/0) is shallow: no deeper state of its electron was found, and a hydrogen-like model with a calculated band mass of 0.2 free-electron masses binds it by under 0.01 eV. No negative state was found to be stable in the gap.", "Counting from the valence-band top, the study from r²SCAN+rVV10's energies, in the same gap, has (+1/0) shallow, under 0.01 eV from the conduction-band bottom by a hydrogen-like model.", "At a charge of +1, it has 6 S at 3.02 to 3.06 Å, where Tl had 6 S at 3.17 Å.", "In HSE06 some of the charge is in a band at a charge of 0, so that state is left out.", "Spin–orbit coupling is left out, and could move a level in the 6p shell of Pb by half an eV or more, though hardly one in its 6s shell. At a charge of −1 the extra electrons spread widely from each of the search's usual starting structures that settled in PBEsol, whose conduction band lies too low. So four distorted starting structures were relaxed again at a k-point where that band lies 0.40 eV higher. None gave a settled structure with those electrons localised in the gap. A DX centre isn't ruled out.", "These further numbers aren't settled. A state at a charge of 0 isn't counted, since some of the charge is in a band. If it is counted, then by HSE06's own states, at +1 and 0, (+1/0) lies 0.48 eV inside the conduction band. The energy of so spread an electron depends on the cell. At its one k-point, the perfect crystal's lowest empty level lies 0.68 eV above the conduction-band bottom, and the electron gains up to 0.10 eV by exchange with itself."], "on_the_method": {"known_error": "Twenty donors' levels were 0.13 eV from measured ones on average, but the eight deeper than 0.1 eV were 0.3 off and the worst 1.2."}}, "run_times": {"this_property": ["Our DFT code, r²SCAN single point, 2 runs (4 atoms): 3 s (100 k-points) and 3 s (392 k-points) on 4 vCPUs (AMD EPYC).", "Our DFT code, r²SCAN single point with band energies, 2 runs (4 atoms, 256 k-points): 3 s (bands at 14 k-points) and 5 s (bands at 150 k-points) on 4 vCPUs (AMD EPYC).", "Our DFT code, HSE06 single point with band energies (4 atoms, 196 k-points, bands at 1 k-point): 44 s on 16 vCPUs (Intel Xeon).", "Our DFT code, r²SCAN single point with band energies (4 atoms, 196 k-points, bands at 4 k-points): 7 s on 4 vCPUs (Intel Xeon).", "Our DFT code, r²SCAN DFPT Γ-point phonons, permittivity and Born charges with their ground state (4 atoms, 392 k-points, further k-points of its own for the field's response): 30 s on 16 vCPUs (Intel Xeon).", "Our DFT code, r²SCAN DFPT Γ-point phonons with their ground state (4 atoms, 1,728 k-points): 38 s on 16 vCPUs (Intel Xeon).", "pydefect, finite-size charge corrections, 10 runs: 2 to 4 s each on 4 vCPUs, summing to 29 s.", "Its runs, timed or not, include those on the perfect crystal, and the semilocal search for the defect's structures."]}}